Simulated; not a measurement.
{"formula": "YAcO2S", "space_group": "P4mm", "property": "electric field gradients and quadrupole couplings", "method": {"name": "r²SCAN", "program": "dft", "known_error": "In our tests on 74 crystals, 83 quadrupole couplings of various elements lay typically 10% from the measured ones, and within 25% four times in five, though small ones can be far off."}, "notes": ["The gradients are for atoms at rest. Vzz is the tensor's principal value of largest size. A coupling is the size of eQVzz/h, for the isotope's tabulated quadrupole moment Q (Stone, IAEA, INDC(NDS)-0833, 2021).", "We haven't compared a gradient at Ac with measurement, so the known error doesn't cover it.", "The values leave out spin–orbit coupling.", "The remaining notes are on the crystal's structure and ground state.", "The gap in r²SCAN is typically 20 to 30% too narrow, by our tests.", "With spin–orbit coupling a gap in r²SCAN is usually too narrow, so it needn't be nearer the real one than the gap without."], "structure": {"cell": {"a": 4.155, "c": 6.226}, "sites": [["Y", "1a", 0, 0, 0], ["Ac", "1b", 0.5, 0.5, 0.3578], ["O", "2c", 0.5, 0, 0.1261], ["S", "1a", 0, 0, 0.5695]], "relaxed_in": "r²SCAN", "starting_structure": "a calculated one from the Alexandria database"}, "values": {"sites": {"Y": {"Vzz_1e21_V_per_m2": 7.44, "asymmetry": 0.0}, "Ac": {"Vzz_1e21_V_per_m2": 21.4, "asymmetry": 0.0}, "O": {"Vzz_1e21_V_per_m2": 0.76, "asymmetry": 0.12, "Vzz_axis": "along c", "isotope": "17O", "quadrupole_coupling_size_MHz": 0.468, "highest_NQR_line_MHz": 0.14}, "S": {"Vzz_1e21_V_per_m2": -0.116, "asymmetry": 0.0, "isotope": "33S", "quadrupole_coupling_size_MHz": 0.195, "highest_NQR_line_MHz": 0.098}}}, "ground_state": {"method": "r²SCAN", "program": "dft", "energy_above_hull_meV_per_atom": 42, "magnetic_order": "none"}, "notes_on_the_results": {"notes": ["By Löwdin's projections, O's p orbital along the axis of Vzz holds 1.66 electrons, and the two across it 1.64 each on average. These counts move charge from anions to cations, so they compare only between sites with like neighbours, and to about 0.03 electron. In our tests an imbalance of under 0.2 electron followed the gradient poorly."]}, "run_times": {"this_property": ["r²SCAN single point with electric field gradients (5 atoms, 384 k-points): 12 s on 4 vCPUs (Intel Xeon).", "r²SCAN single point (5 atoms, 384 k-points): 26 s on 4 vCPUs (Intel Xeon).", "Together these used 2.5 vCPU-minutes."]}}